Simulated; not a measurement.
{"formula": "Zr2CrSi2", "space_group": "C2/m", "property": "relaxed structure and formation energy", "method": {"name": "r²SCAN", "program": "dft", "known_error": "On magnetic metals in our tests, it missed measured formation enthalpies by 0.08 eV per atom and volumes by 2% on average. Its competing phases and elements may have used any of our builds. Put on one zero, their energies agreed within 0.13 meV per atom in nine of ten, but about one magnetic run in fifty ended in another state."}, "notes": ["A learned potential took the relaxation's first steps, and DFT finished it. No distortion of lower symmetry was looked for, except any that an order of spins or orbitals brings, so the crystal may be unstable against one.", "The hull is built from a list of measured and predicted phases of these elements, in the same method. Most of those were relaxed by a learned potential and then loosely by DFT, which in a few left the potential's cell as it was.", "In our tests the cohesive energies of 22 transition metals missed by 0.4 eV per atom on average, and a compound carries its elements' errors in proportion.", "The states at the Fermi level are averaged over about 0.1 eV.", "A label such as Zr1 counts that element's sites, in the structure's order.", "The formation energy is relative to ω-Zr (lower in r²SCAN than its usual form), antiferromagnetic bcc Cr and diamond Si.", "Our list of phases has no other structure of this formula, so none was compared.", "r²SCAN puts the magnetic metals Cr, Fe and Co too low in energy beside many of their compounds, so one that has been made can seem unstable, most of all where that element is among its competing phases. In our tests, the formation energies of CoSb, Co₂P, Zr₂Co, HfCo₂, FeGe, FeSi and Cr₃Si lay about 0.1 to 0.2 eV per atom above measured ones, but those of Pt's alloys with Cr or Fe (CrPt₃, FePt, FePt₃ and Fe₃Pt) lay about as far below.", "r²SCAN can give a metal moments that are too large, or that the real one lacks, and can choose the wrong order."], "values": {"formation_energy_eV_per_atom": -0.733, "energy_above_hull_meV_per_atom": 54, "cohesive_energy_eV_per_atom": 5.57, "band_gap_eV": 0.0, "states_at_fermi_level_per_eV_per_atom": 0.41, "unenhanced_sommerfeld_coefficient_mJ_per_K2_per_mol_of_atoms": 0.98, "density_g_per_cm3": 5.66, "volume_Å3_per_atom": 17.06, "magnetic_order": "antiferromagnetic", "kind_of_order_is_decided_in_this_method": true, "net_moment_μB_per_formula_unit": 0.0, "dimensions_of_bonding": 3, "is_polar": false, "nearest_neighbours_Å": {"Cr–Si": 2.37, "Si–Si": 2.4, "Zr–Si": 2.74}, "neighbours": {"Zr1": "6 Si (2 at 2.74, 2 at 2.81 and 2 at 2.88 Å), 4 Cr (2 at 2.94, 1 at 3.02 and 1 at 3.07 Å) and 5 Zr at 3.36 to 3.61 Å [1 more Si at 3.52 Å]", "Zr2": "6 Si at 2.80 to 2.97 Å, 2 Cr at 3.09 Å and 7 Zr at 3.40 to 3.61 Å", "Cr": "4 Si (2 at 2.37, 1 at 2.46 and 1 at 2.51 Å), 6 Zr at 2.94 to 3.09 Å and 2 Cr at 3.02 Å", "Si1": "3 Cr (2 at 2.37 and 1 at 2.46 Å), 1 Si at 2.40 Å and 5 Zr (1 at 2.80, 2 at 2.81 and 2 at 2.88 Å)", "Si2": "1 Si at 2.42 Å, 1 Cr at 2.51 Å and 7 Zr at 2.74 to 2.97 Å"}, "lowest_mixture_of_other_formulas": [{"formula": "ZrCrSi", "space_group": "P4/nmm", "share_of_atoms": 0.6, "formation_energy_eV_per_atom": -0.658, "structure_is_by_analogy": true}, {"formula": "ZrSi", "space_group": "Cmcm", "share_of_atoms": 0.4, "formation_energy_eV_per_atom": -0.98, "structure_is_from": "the Materials Project"}], "energy_above_that_mixture_meV_per_atom": 54}, "structure": {"cell": {"a": 10.302, "b": 3.913, "c": 9.598, "beta": 118.12}, "sites": [["Zr", "4i", 0.0104, 0, 0.1801], ["Zr", "4i", 0.1907, 0, 0.6067], ["Cr", "4i", 0.2791, 0, 0.1311], ["Si", "4i", 0.368, 0, 0.9344], ["Si", "4i", 0.4828, 0, 0.616]], "relaxed_in": "r²SCAN", "before_relaxation": {"source": "a calculated one from the Alexandria database", "space_group": "C2/m", "cell": {"a": 10.331, "b": 3.823, "c": 9.673, "beta": 118.33}, "sites": [["Zr", "4i", 0.0074, 0, 0.1781], ["Zr", "4i", 0.1917, 0, 0.6081], ["Cr", "4i", 0.2827, 0, 0.1305], ["Si", "4i", 0.3649, 0, 0.935], ["Si", "4i", 0.486, 0, 0.6181]]}}, "run_times": {"relaxation_and_ground_state": ["The learned potential PET-OMat, first guess at the structure, which DFT may not use (10 atoms): 10 s on 4 vCPUs (AMD EPYC).", "r²SCAN single point, 3 runs (10 atoms): from 7 s (72 k-points, spin-polarised) to 8 s (288 k-points, light settings) on 4 vCPUs (AMD EPYC), summing to 22 s.", "r²SCAN single point, 24 runs (spin-polarised): from 5 s (10 atoms, 300 k-points, light settings) to 48 s (10 atoms, 540 k-points) on 16 vCPUs, summing to 5.8 min.", "r²SCAN relaxation, 3 runs (10 atoms, 240 k-points, spin-polarised, 6 steps): 13 to 14 s each on 16 vCPUs (AMD EPYC), summing to 41 s.", "r²SCAN single point with band energies (10 atoms, 540 k-points, bands at 348 k-points, spin-polarised): 47 s on 16 vCPUs (AMD EPYC).", "Together these used 2.0 vCPU-hours."]}}